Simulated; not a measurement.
{"formula": "K5Pb24", "space_group": "I-43m", "property": "Bader charges", "method": {"name": "r²SCAN, with Bader's analysis of the density", "program": "our DFT code", "known_error": "In our tests on over 100 crystals, our DFT code's and VASP's mean charges of an element differed by 0.01 e in the median, and by about 0.3 e at most, in perchlorates, where our DFT code's match a calculation with all the electrons."}, "notes": ["Sites are numbered by element in the order of the structure's list, and are given only where an element's atoms differ by 0.05 e or more.", "A Bader charge is not an oxidation state: in a salt it's usually smaller, and in an alloy it also counts how the atoms share the space.", "Our own script averages the atoms' charges, and gives any maximum of the density on a bond between two like atoms of a non-metal or metalloid to those atoms.", "Electrons between the atoms, as in an electride, count as an atom's unless the density has a maximum there.", "The values leave out spin–orbit coupling."], "structure": {"cell": {"a": 12.451}, "sites": [["K", "2a", 0, 0, 0], ["K", "8c", 0.1799, 0.1799, 0.1799], ["Pb", "24g", 0.0959, 0.0959, 0.704], ["Pb", "24g", 0.1402, 0.1402, 0.4589]], "relaxed_in": "r²SCAN", "starting_structure": "a calculated one from the Materials Project"}, "values": {"mean_charges_e": {"K": 0.74, "Pb": -0.15}, "charges_of_unlike_sites_e": {"Pb1": -0.24, "Pb2": -0.07}, "mean_basin_volumes_Å3": {"K": 22.8, "Pb": 35.5}}, "ground_state": {"method": "r²SCAN", "program": "our DFT code", "energy_above_hull_meV_per_atom": 0, "magnetic_order": "none"}, "run_times": {"this_property": ["Our DFT code, r²SCAN single point with Bader charges (29 atoms, 5×5×5 k-mesh): 37 s on 16 vCPUs (AMD EPYC)."]}}